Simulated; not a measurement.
{"formula": "Li2Ba3V2O7Cl4", "space_group": "C2/m", "property": "spin–orbit splittings at the band edges", "method": {"name": "r²SCAN with spin–orbit coupling", "program": "dft", "known_error": "In our tests on 11 semiconductors with no atom heavier than tellurium, r²SCAN's split-off energies were typically 5% under the measured ones (in Carrier and Wei, arXiv:cond-mat/0403409), while its gaps are usually too narrow, and its spin splittings have had only one test against measurement (Sakano et al., arXiv:1205.3005)."}, "notes": ["The bands, and so the gap, were made self-consistent with spin–orbit coupling, with no atom moved.", "The crystal has an inversion, which with time reversal keeps every level twofold, so no band's spins are split.", "Coordinates of k are in the reciprocal axes of the conventional cell.", "The remaining notes are on the crystal's structure and ground state.", "In a chromate or an alkali metal's vanadate, the gap in r²SCAN can be too wide, as four were by 15 to 23% in our tests."], "structure": {"cell": {"a": 16.102, "b": 5.779, "c": 14.409, "beta": 90.33}, "sites": [["Li", "4e", 0.25, 0.25, 0], ["Li", "4i", 0.1973, 0, 0.3835], ["Ba", "2a", 0, 0, 0], ["Ba", "2c", 0, 0, 0.5], ["Ba", "4i", 0.3646, 0, 0.7727], ["Ba", "4i", 0.365, 0, 0.2204], ["V", "4i", 0.0032, 0, 0.2484], ["V", "4i", 0.1893, 0, 0.6268], ["O", "4i", 0.0882, 0, 0.6794], ["O", "4i", 0.0872, 0, 0.318], ["O", "4i", 0.1701, 0, 0.5128], ["O", "8j", 0.0022, 0.2327, 0.178], ["O", "8j", 0.242, 0.2352, 0.6647], ["Cl", "4i", 0.185, 0, 0.8794], ["Cl", "4i", 0.1878, 0, 0.1211], ["Cl", "4i", 0.3837, 0, 0.9985], ["Cl", "4i", 0.4957, 0, 0.3847]], "relaxed_in": "r²SCAN", "starting_structure": "a measured one from the Crystallography Open Database"}, "values": {"r²SCAN_gap_without_the_coupling_eV": 3.48, "r²SCAN_gap_with_the_coupling_eV": 3.48, "valence_top_at": "zone-boundary point k = (0.5, 0.5, −0.5)", "conduction_bottom_at": "zone-boundary point k = (0, 0, 0.5)", "valence_spin_splitting_meV": 0, "valence_spin_splitting_coefficient_α_eV_Å": 0, "conduction_spin_splitting_meV": 0, "conduction_spin_splitting_coefficient_α_eV_Å": 0}, "ground_state": {"method": "r²SCAN", "program": "dft", "energy_above_hull_meV_per_atom": 0, "magnetic_order": "none"}, "notes_on_the_results": {"notes": ["Without the coupling, neither edge is a threefold level that lies clear of the other bands, so no split-off energy is given."]}, "run_times": {"this_property": ["r²SCAN+SOC single point with band energies (36 atoms, 16 k-points, with a search for the band edges over many further k-points): 30 s on 16 vCPUs (AMD EPYC)."]}}